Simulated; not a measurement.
{"formula": "Pd2TeSe3", "space_group": "C2/m", "property": "one free layer's structure and bands, and the energy to peel it off the crystal", "method": {"name": "r²SCAN+rVV10, with HSE06 for the gap that is marked so", "program": "dft", "known_error": "In our tests its exfoliation energies lay within the wide scatter of measurements for three crystals and 35% under the one measurement for a fourth, the gaps of 11 monolayers were on average a fifth narrower than tunnelling spectra give on a substrate (which itself narrows them), and the ionisation energies of three dichalcogenides were within 0.15 eV of the usual values on a substrate, so that with the narrow gaps their affinities came out 0.4 to 0.6 eV too large, while wide-gap BN's ionisation energy was 1.5 eV too small. Those tests were all without HSE06."}, "notes": ["Energies are for each Å² that the layer has in the crystal.", "Here k is in the reciprocal vectors of the layer's cell.", "The layer's other figures leave out spin–orbit coupling.", "The shortest contact between the crystal's layers is Te–Se.", "The layer was relaxed with about 14 Å of vacuum between its images, keeping its symmetry, and wasn't tested for distortions or unstable vibrations. Its cell is converged to about 0.3% by its stress, with any steps made between relaxations in fixed cells.", "The space group and the ground state are the bulk crystal's, as are the sizes of the errors in the later notes, though their warnings about the method hold for the layer too."], "caution": "Some of these results are doubtful; see the notes after them.", "structure": {"free_layer": {"layer_group_in_its_standard_setting": "p2_1/m11", "cell": {"a": 3.732, "b": 12.922, "gamma": 90.0}, "columns": ["element", "x", "y", "height_Å"], "atoms": [["Pd", 0.25, 0.8777, -0.11], ["Pd", 0.75, 0.6227, -0.097], ["Pd", 0.25, 0.3773, 0.097], ["Pd", 0.75, 0.1223, 0.11], ["Te", 0.25, 0.7079, -1.599], ["Te", 0.75, 0.2921, 1.599], ["Se", 0.75, 0.9643, -1.367], ["Se", 0.75, 0.4527, -1.305], ["Se", 0.25, 0.2089, -1.143], ["Se", 0.75, 0.7911, 1.143], ["Se", 0.25, 0.5473, 1.305], ["Se", 0.25, 0.0357, 1.367]], "relaxed_in": "r²SCAN+rVV10"}, "bulk_crystal": {"cell": {"a": 11.953, "b": 3.834, "c": 11.902, "beta": 112.47}, "sites": [["Pd", "4i", 0.1246, 0, 0.3771], ["Pd", "4i", 0.3702, 0, 0.1203], ["Te", "4i", 0.1154, 0, 0.7214], ["Se", "4i", 0.1416, 0, 0.0251], ["Se", "4i", 0.3554, 0, 0.4757], ["Se", "4i", 0.3994, 0, 0.7721]], "relaxed_in": "r²SCAN+rVV10", "starting_structure": "a calculated one from the Alexandria database"}}, "values": {"exfoliation_energy_meV_per_Å2": 32.9, "exfoliation_energy_meV_per_atom": 139, "layer_band_gap_eV": 0.4, "layer_gap_is_direct": null, "layer_least_direct_gap_eV": 0.45, "layer_least_direct_gap_at": "Γ", "layer_band_gap_hse06_eV": 0.66, "layer_band_gap_with_spin_orbit_eV": 0.24, "layer_ionisation_energy_eV": 5.24, "layer_electron_affinity_eV": 4.84, "layer_magnetic_order": "none", "layer_thickness_between_outermost_nuclei_Å": 3.2, "layer_strain_when_freed_percent": {"least": -2.6, "greatest": -2.5}, "layer_spacing_in_the_crystal_Å": 4.96, "shortest_contact_between_layers_Å": 3.15}, "ground_state": {"method": "r²SCAN+rVV10", "program": "dft", "energy_above_hull_meV_per_atom": 8, "magnetic_order": "none"}, "notes_on_the_results": {"notes": ["The layer's gap comes out indirect, with its valence top at Γ and its conduction bottom at a point near k = (0.26, 0.5), but by under 0.1 eV, too little for the method to settle.", "In HSE06, by the DFT code, at the same positions and without spin–orbit coupling, the layer's gap is 0.66 eV, direct or nearly so. The crystal's gap in HSE06 is zero.", "In the DFT code's r²SCAN+rVV10, the layer's gap is 0.24 eV with spin–orbit coupling and 0.40 eV without. The gaps alone don't show whether it has inverted the bands."]}, "run_times": {"this_property": ["r²SCAN+rVV10 single point, 12 runs (12 atoms): from 11 s (75 k-points, cell with vacuum) to 89 s (1,050 k-points) on 16 vCPUs, summing to 11 min.", "r²SCAN+rVV10 single point, 2 runs (12 atoms, cell with vacuum): 18 s (27 k-points) and 27 s (20 k-points) on 4 vCPUs (Intel Xeon).", "r²SCAN+rVV10 relaxation in a fixed cell, 5 runs (12 atoms, 75 k-points, cell with vacuum): from 19 s to 50 s (both of those: 5 steps) on 16 vCPUs, summing to 2.2 min.", "r²SCAN+rVV10 single point with band energies, 6 runs (12 atoms, 27 k-points, cell with vacuum): from 11 s (bands at 17 k-points) to 32 s (bands at 85 k-points) on 16 vCPUs (AMD EPYC), summing to 1.9 min.", "HSE06 single point with band energies (12 atoms, 10 k-points, bands at 3 k-points, cell with vacuum): 39 s on 32 vCPUs (Intel Xeon).", "HSE06 single point with band energies (12 atoms, 100 k-points, bands at 12 k-points): 2.3 min on 16 vCPUs (Intel Xeon).", "HSE06 single point (12 atoms, 10 k-points, cell with vacuum): 28 s on 32 vCPUs (Intel Xeon).", "HSE06 single point (12 atoms, 100 k-points): 66 s on 16 vCPUs (AMD EPYC).", "r²SCAN+rVV10+SOC single point with band energies, 2 runs (12 atoms, 20 k-points, cell with vacuum): 23 s (with a search for the band edges over many further k-points) and 25 s (bands at 12 k-points) on 16 vCPUs (AMD EPYC).", "Together these used 5.9 vCPU-hours."]}}